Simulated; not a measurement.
{"formula": "Rb2KCeBr6", "space_group": "P2_1/c", "property": "effective masses", "method": {"name": "r²SCAN+U without spin–orbit coupling or phonons, as the bare bands' conductivity masses, averaged over each edge's carriers at 300 K", "program": "The DFT code and BoltzTraP2 26.3.1", "known_error": "Our tests don't cover masses that fail their checks, or that are from a gap under 0.1 eV."}, "notes": ["Carrier masses, by BoltzTraP2 on the DFT code's bands in r²SCAN+U without spin–orbit coupling, whose gap is 2.15 eV. They are averaged over the carriers in all of a band edge's valleys at 300 K, with one relaxation time. Below, k is in the reciprocal axes of the conventional cell. The figures in these notes are only a guide, and aren't given as values.", "Values are capped at 50 mₑ. A heavier mass is only rough, and the interpolation's noise can make it far too light.", "These masses can depend strongly on the U, and with the same U two codes differed by a quarter in one of our tests. Real carriers in such a crystal may hop as small polarons, which are left out.", "The remaining notes are on the crystal's structure and ground state.", "In our tests on UO₂, CeO₂ and CeF₃, the gap in r²SCAN+U was about 1 to 3 eV too narrow (against the measured gaps in Chen and Kaltsoyannis, J. Phys. Chem. C 126, 11426, 2022; Lukens et al., Chemical Science, 2023; and Itoh et al., Journal of Luminescence, 2009).", "r²SCAN+U can choose the wrong magnetic order, or give one to a crystal that really has none."], "caution": "Some of these results are doubtful; see the notes after them.", "structure": {"cell": {"a": 7.984, "b": 8.6, "c": 13.887, "beta": 123.78}, "sites": [["Rb", "4e", 0.2157, 0.0808, 0.7468], ["K", "2a", 0, 0, 0], ["Ce", "2d", 0.5, 0, 0.5], ["Br", "4e", 0.1482, 0.1811, 0.4456], ["Br", "4e", 0.2614, 0.7137, 0.4346], ["Br", "4e", 0.3833, 0.0437, 0.2622]], "relaxed_in": "r²SCAN+U (U = 1 eV on Ce)", "starting_structure": "a calculated one from the Alexandria database"}, "values": {"electron_mass_mₑ": null, "hole_mass_mₑ": null}, "ground_state": {"method": "r²SCAN+U", "program": "dft", "energy_above_hull_meV_per_atom": 16, "magnetic_order": "ferromagnetic", "kind_of_order_is_decided_in_this_method": false}, "notes_on_the_results": {"notes": ["Electrons, whose edge lies at the zone-boundary point k = (0, 0.5, 0.5): 310 mₑ along b, 550 at 15° from the normal to the ab plane and 710 at 15° from a, with a harmonic mean of 470. Their density-of-states mass, that of one band with both spins which would hold as many carriers as all their valleys do, is 29.3 mₑ. Two bands of one spin meet at the edge, to within 5 meV. The other spin's edge lies about 0.86 eV higher.", "Holes, whose edge lies at Γ: over 32000 mₑ in all directions. Their band comes within 0.02 eV of that edge at the zone-boundary point k = (0, 0.5, 0.5), where the gap counts as direct. Their density-of-states mass, that of one band with both spins which would hold as many carriers as all their valleys do, is 21.3 mₑ. Two bands of one spin meet at the edge, to within 5 meV. The other spin's edge lies about 1.55 eV lower.", "The interpolation failed our checks on a uniform k-mesh of 72 points, so these masses are from one of 10,752, with any finer points near the band edges.", "These masses aren't settled, since they fail our usual checks: the holes' interpolated slopes are too far from the calculated ones.", "The remaining notes are on the crystal's structure and ground state.", "The magnetic order is undecided, since the lowest states are too close to rank with confidence. The spins lie 8.0 Å or more apart and hardly couple, so they would be paramagnetic at all but the lowest temperatures."]}, "run_times": {"this_property": ["r²SCAN+U single point with band energies, 47 runs (20 atoms, 60 k-points, spin-polarised): from 26 s (bands at 2 k-points) to 14 min (bands at 459 k-points) on 16 vCPUs, summing to 4.3 h.", "BoltzTraP2, band interpolation and Boltzmann transport, 5 runs (20 atoms, 8 bands): from 3 s (63 irreducible k-points) to 34 s (2,296 irreducible k-points) on 4 vCPUs (AMD EPYC), summing to 48 s.", "BoltzTraP2, band interpolation and Boltzmann transport (20 atoms, 8 bands, 7,445 irreducible k-points): 3.3 min on 32 vCPUs (AMD EPYC).", "Together these used 70 vCPU-hours."]}}